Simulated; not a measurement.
{"formula": "Sc2NiCu3", "space_group": "R-3m", "property": "orbital make-up of the electronic states", "method": {"name": "r²SCAN, with Löwdin's projections of the states", "program": "our DFT code", "known_error": "In our tests on 61 crystals, our DFT code and VASP agreed within 0.05 eV on a centre and 1 point on a share nine times in ten, but another choice of orbitals often changes a share by 10 to 60% of itself, and typically moves a centre by 0.1 eV, or by 0.3 for an early metal's d and 0.7 for a metal's p."}, "notes": ["Our DFT code projects the states on free atoms' orbitals, made orthogonal by Löwdin's method, and our own script averages over energy, so counts and shares are approximate.", "A shell's centre is the mean energy of the middle 80% of its filled states, over all its element's atoms, and its marks are the means around their 10% and 90% points. Its count includes its share of the bonds, so a formally empty shell has one too.", "Energies are from the Fermi level, and states are counted down to −12 eV, or −17 for Sc 3d. A shell may have gaps between its marks, so its centre is a mean and needn't be a level. Weight in a distant band can pull a mark far out, and the centre too.", "Densities of states are of both spins, and are converged to about 5%, except beside narrow peaks and in dips. Those at the Fermi level are averaged over about 0.1 eV, so beside a steep edge they take in its tail.", "The rest of the states lies in shells that aren't named, such as most elements' outer s, or in no orbital, as between the atoms. Most metals' empty p shells aren't projected on, so their neighbours' counts and shares take in part of that weight.", "The d shell of Sc is wide enough to take in part of the neighbours' states, so its weight in the filled states and at the Fermi level can be too high."], "values": {"filled_shells": {"Sc 3d": {"electrons_per_atom": 1.9, "centre_eV": -2.17, "lower_mark_eV": -4.8, "upper_mark_eV": -0.2}, "Ni 3d": {"electrons_per_atom": 8.9, "centre_eV": -2.05, "lower_mark_eV": -3.7, "upper_mark_eV": -1.2}, "Cu 3d": {"electrons_per_atom": 9.7, "centre_eV": -3.48, "lower_mark_eV": -4.5, "upper_mark_eV": -2.2}}, "states_at_the_fermi_level_per_eV_per_atom": 0.65, "mean_states_per_eV_per_atom_in_ranges_from_the_fermi_level": {"−1.5 to 0 eV": 0.64, "−0.3 to 0 eV": 0.59, "0 to 0.3 eV": 0.79, "0 to 1.5 eV": 0.96}, "shares_at_the_fermi_level_percent": {"Sc 3d": 47, "Cu 3d": 12, "Ni 3d": 11, "the rest": 30}, "states_at_the_fermi_level_per_eV_per_atom_of_its_element": {"Sc 3d": 0.92, "Ni 3d": 0.43, "Cu 3d": 0.15}}, "structure": {"cell": {"a": 4.952, "c": 12.195}, "sites": [["Sc", "6c", 0, 0, 0.3734], ["Ni", "3a", 0, 0, 0], ["Cu", "9d", 0.5, 0, 0.5]], "relaxed_in": "r²SCAN", "starting_structure": "a calculated one from the Alexandria database"}, "ground_state": {"method": "r²SCAN", "program": "our DFT code", "energy_above_hull_meV_per_atom": 28, "magnetic_order": "none"}, "notes_on_the_results": {"notes": ["Within 1.5 eV of the Fermi level the density of states, per eV and atom and averaged over about 0.1 eV, is highest (2.35) at +0.80 eV. It stays above half of that from +0.58 to +0.97 eV. Within 1.5 eV of the Fermi level it is lowest (0.27) at +1.30 eV."]}, "run_times": {"this_property": ["Our DFT code, r²SCAN single point with density of states (6 atoms, 9×9×9 k-mesh, 16×16×16 k-mesh for the density of states): 14 s on 16 vCPUs (AMD EPYC)."]}}